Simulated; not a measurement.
{"formula": "Cu2NiO4", "space_group": "Fdd2", "property": "relaxed structure and formation energy", "method": {"name": "r²SCAN+U (U = 3 eV on Cu and 2.4 eV on Ni)", "program": "dft", "known_error": "On oxides, oxysalts and halides of mono- and divalent Cu in our tests, each left out of the fit of its elements' energies, it missed measured formation enthalpies by 0.02 eV per atom on average. Its competing phases and elements may have used one too. Put on one zero, their energies agreed within 0.13 meV per atom in nine of ten, but about one magnetic run in fifty ended in another state."}, "notes": ["A learned potential took the relaxation's first steps, and DFT finished it. No distortion of lower symmetry was looked for, except any that an order of spins or orbitals brings, so the crystal may be unstable against one.", "The hull is built from a list of measured and predicted phases of these elements, in the same method. Most of those were relaxed by a learned potential and then loosely by DFT, which in a few left the potential's cell as it was.", "The energies of the metals with a U, and of O₂, F₂ and Cl₂, each have a shift that is fitted to measured formation enthalpies.", "A label such as O1 counts that element's sites, in the structure's order.", "The formation energy is relative to Cu's fitted energy, Ni's fitted energy and O₂'s fitted energy.", "Its gap is called direct or indirect in the zone of the magnetic cell, which is twice as large as the crystal's primitive cell and folds its bands.", "In our tests on oxides of divalent Mn or Ni, the gap in r²SCAN with a U was mostly too narrow, by up to 1.8 eV.", "r²SCAN+U can choose the wrong magnetic order, or give one to a crystal that really has none.", "With a U, an order of the d orbitals can distort a crystal far more than it really does."], "caution": "Some of these results are doubtful; see the notes after them.", "values": {"formation_energy_eV_per_atom": -0.696, "energy_above_hull_meV_per_atom": 126, "band_gap_eV": 0.63, "gap_is_direct": false, "least_direct_gap_eV": 0.65, "density_g_per_cm3": 5.8, "volume_Å3_per_atom": 10.21, "magnetic_order": "antiferromagnetic", "kind_of_order_is_decided_in_this_method": true, "net_moment_μB_per_formula_unit": 0.0, "dimensions_of_bonding": 3, "is_polar": true, "nearest_neighbours_Å": {"Cu–O": 1.81, "Ni–O": 2.01}, "neighbours": {"Cu": "6 O (4 at 1.81 to 1.85 and 2 at 2.58 to 2.82 Å), 3 Cu (2 at 2.64 and 1 at 2.90 Å) and 1 Ni at 2.76 Å [CuO₄ square; 2 more O at 3.38 to 3.40 Å]", "Ni": "6 O (2 at 2.01, 2 at 2.02 and 2 at 2.30 Å) [NiO₆ octahedron, uneven bonds, angles 75 to 110°]", "O1": "2 Cu at 1.85 Å and 2 Ni at 2.01 and 2.30 Å", "O2": "3 Cu (1 at 1.81, 1 at 1.83 and 1 at 2.58 Å) and 1 Ni at 2.02 Å"}, "shortest_distances_of_other_pairs_Å": {"Ni–Ni": 3.73}, "lowest_mixture_of_other_formulas": [{"formula": "CuO", "space_group": "C2/c", "share_of_atoms": 0.571, "formation_energy_eV_per_atom": -0.813, "structure_is_from": "the Materials Project"}, {"formula": "Ni7O8", "space_group": "Fm-3m", "share_of_atoms": 0.306, "formation_energy_eV_per_atom": -1.166, "structure_is_from": "our own calculations"}, {"formula": "O2", "share_of_atoms": 0.122}], "energy_above_that_mixture_meV_per_atom": 126}, "structure": {"cell": {"a": 8.189, "b": 10.586, "c": 6.598}, "sites": [["Cu", "16b", 0.093, 0.1166, 0], ["Ni", "8a", 0, 0, 0.4476], ["O", "16b", 0.0679, 0.1235, 0.7214], ["O", "16b", 0.1211, 0.1244, 0.2718]], "relaxed_in": "r²SCAN+U (U = 3 eV on Cu and 2.4 eV on Ni)", "before_relaxation": {"source": "a calculated one from the Alexandria database", "space_group": "I4_1/amd", "origin_choice": 2, "cell": {"a": 5.514, "c": 10.307}, "sites": [["Cu", "8c", 0, 0, 0], ["Ni", "4b", 0, 0.25, 0.375], ["O", "16h", 0, 0.0204, 0.7363]]}}, "notes_on_the_results": {"notes": ["The crystal's relaxation began in space group I4_1/amd with 14 atoms in the primitive cell, and didn't keep that symmetry.", "Another structure of this formula, one from the Materials Project in space group C2/c, lies 18 meV per atom above the crystal.", "Occupations of the d shells' natural orbitals, out of 1 for each spin, with U = 3 eV on Cu and 2.4 eV on Ni: Cu, majority 1.00 × 2, 0.99, 0.98, 0.64 and minority 1.00 × 2, 0.99, 0.98, 0.62; Ni, majority 1.00, 0.99 × 2, 0.98, 0.97 and minority 0.99, 0.98 × 2, 0.17, 0.13.", "The electrons with a U may settle in several states, and this is the lowest that a search found in this cell. The orbitals with a U have less symmetry than the starting structure, and the atoms were free to follow."]}, "run_times": {"relaxation_and_ground_state": ["The learned potential PET-OMat, first guess at the structure, which DFT may not use (14 atoms): 8 s on 4 vCPUs (AMD EPYC).", "r²SCAN+U single point (14 atoms, 75 k-points, spin-polarised): 24 s on 4 vCPUs (AMD EPYC).", "r²SCAN+U single point, 2 runs (14 atoms, spin-polarised, light settings): 3.0 min (6×6×6 k-mesh) and 3.0 min (200 k-points) on 16 vCPUs (AMD EPYC).", "r²SCAN+U search for the lowest filling of the orbitals, 3 runs (spin-polarised, light settings): from 47 s (14 atoms, 3×3×3 k-mesh) to 4.2 min (14 atoms, 16 k-points) on 4 vCPUs (AMD EPYC), summing to 6.2 min.", "r²SCAN+U single point, 9 runs (14 atoms): from 12 s (144 k-points, light settings) to 98 s (200 k-points, spin-polarised, light settings) on 4 vCPUs (AMD EPYC), summing to 5.7 min.", "r²SCAN+U single point, 14 runs (spin-polarised): from 13 s (28 atoms, 24 k-points, light settings) to 94 s (28 atoms, 108 k-points, light settings) on 16 vCPUs (AMD EPYC), summing to 13 min.", "r²SCAN+U relaxation, 5 runs (spin-polarised): from 33 s (14 atoms, 147 k-points, 5 steps) to 3.6 min (28 atoms, 144 k-points, 5 steps) on 16 vCPUs (AMD EPYC), summing to 6.7 min.", "r²SCAN+U single point, with its SCF unconverged, 2 runs (14 atoms, spin-polarised, light settings): 10 min (6×6×6 k-mesh) and 10 min (200 k-points) on 4 vCPUs (AMD EPYC).", "r²SCAN+U single point with band energies, 3 runs (28 atoms, 144 k-points, spin-polarised): from 90 s (bands at 52 k-points) to 6.3 min (bands at 236 k-points) on 16 vCPUs (AMD EPYC), summing to 9.6 min.", "Together these used 12 vCPU-hours."]}}